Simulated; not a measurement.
{"formula": "Pa2O2Cl5", "space_group": "Cmmm", "property": "altermagnetism and spin splitting", "method": {"name": "r²SCAN+rVV10", "program": "dft", "known_error": "Its classing of a given order agreed with a second analysis for all 137 antiferromagnets in our tests, so it is as sure as the calculated order and structure."}, "notes": ["These values belong to the calculated collinear order, which may well not be the real one, and another order would have others.", "The values leave out spin–orbit coupling.", "The remaining notes are on the crystal's structure and ground state.", "Few compounds of Pa have been made, so a missing competing phase is likelier than usual.", "A partly filled 5f shell has several states in r²SCAN, and a calculation can end in one that is up to 0.1 eV per atom above the lowest, with another gap and another ranking of the magnetic orders.", "The moments on protactinium are the spins alone, without the orbital moment, which opposes the spin and is usually as large or larger. The real moments on protactinium, and their order, may be quite different, or they may vanish.", "r²SCAN puts the filled 5f levels of protactinium too high and the empty ones too low, so the real gap may be much wider than r²SCAN's, as it was by 1.5 to 2 eV in our tests of three dioxides.", "With spin–orbit coupling a gap in r²SCAN+rVV10 is usually too narrow, so it needn't be nearer the real one than the gap without.", "r²SCAN+rVV10 can choose the wrong magnetic order, or give one to a crystal that really has none."], "caution": "The crystal's structure or ground state is in some doubt; see the notes after the results.", "values": {"is_altermagnet": false, "largest_spin_moment_within_a_sphere_μB": 0.39}, "structure": {"cell": {"a": 8.524, "b": 13.844, "c": 4.14}, "sites": [["Pa", "4i", 0, 0.1996, 0], ["O", "4j", 0, 0.1996, 0.5], ["Cl", "2a", 0, 0, 0], ["Cl", "8p", 0.1897, 0.3614, 0]], "relaxed_in": "r²SCAN+rVV10", "starting_structure": "a guess, made by putting other elements into another crystal's structure, and relaxing or resizing it with learned potentials"}, "ground_state": {"method": "r²SCAN+rVV10", "program": "dft", "energy_above_hull_meV_per_atom": 17, "magnetic_order": "antiferromagnetic"}, "notes_on_the_results": {"notes": ["In the calculated order, spins are opposed in all of the Pa–Pa pairs at 4.14 Å and in half at 4.48 Å. The real crystal's pattern can be another.", "It isn't an altermagnet, since a translation takes one spin's atoms to the other's, which makes the two spins' bands the same at every k-point. None of the orders that were searched is one.", "The remaining notes are on the crystal's structure and ground state.", "In its magnetic order, a distortion shifts atoms by up to 0.01 Å, which is averaged out in the structure that is given."]}}